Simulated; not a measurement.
{"formula": "Au8Al2Si", "space_group": "Immm", "property": "orbital make-up of the electronic states", "method": {"name": "r²SCAN, with Löwdin's projections of the states", "program": "our DFT code", "known_error": "In our tests on 61 crystals, our DFT code and VASP agreed within 0.05 eV on a centre and 1 point on a share nine times in ten, but another choice of orbitals often changes a share by 10 to 60% of itself, and typically moves a centre by 0.1 eV, or by 0.3 for an early metal's d and 0.7 for a metal's p."}, "notes": ["Our DFT code projects the states on free atoms' orbitals, made orthogonal by Löwdin's method, and our own script averages over energy, so counts and shares are approximate.", "A shell's centre is the mean energy of the middle 80% of its filled states, over all its element's atoms, and its marks are the means around their 10% and 90% points. Its count includes its share of the bonds, so a formally empty shell has one too.", "Energies are from the Fermi level, and states are counted down to −12 eV, or −17 for Al 3p and Si 3p. A shell may have gaps between its marks, so its centre is a mean and needn't be a level. Weight in a distant band can pull a mark far out, and the centre too.", "Densities of states are of both spins, and are converged to about 5%, except beside narrow peaks and in dips. Those at the Fermi level are averaged over about 0.1 eV, so beside a steep edge they take in its tail.", "The rest of the states lies in shells that aren't named, such as most elements' outer s, or in no orbital, as between the atoms. Most metals' empty p shells aren't projected on, so their neighbours' counts and shares take in part of that weight.", "These states are calculated without spin–orbit coupling, which would split Au 5d."], "values": {"filled_shells": {"Au 5d": {"electrons_per_atom": 9.7, "centre_eV": -5.15, "lower_mark_eV": -7.1, "upper_mark_eV": -3.3}, "Al 3p": {"electrons_per_atom": 2.6, "centre_eV": -4.32, "lower_mark_eV": -7.9, "upper_mark_eV": -0.7}, "Si 3p": {"electrons_per_atom": 3.1, "centre_eV": -4.85, "lower_mark_eV": -8.0, "upper_mark_eV": -0.9}}, "states_at_the_fermi_level_per_eV_per_atom": 0.27, "mean_states_per_eV_per_atom_in_ranges_from_the_fermi_level": {"−1.5 to 0 eV": 0.28, "−0.3 to 0 eV": 0.26, "0 to 0.3 eV": 0.25, "0 to 1.5 eV": 0.26}, "shares_at_the_fermi_level_percent": {"Al 3p": 24, "Au 5d": 23, "Si 3p": 14, "the rest": 39}, "states_at_the_fermi_level_per_eV_per_atom_of_its_element": {"Au 5d": 0.089, "Al 3p": 0.37, "Si 3p": 0.42}}, "structure": {"cell": {"a": 4.307, "b": 6.354, "c": 13.858}, "sites": [["Au", "4g", 0, 0.2646, 0], ["Au", "4i", 0, 0, 0.199], ["Au", "8l", 0, 0.2392, 0.3663], ["Al", "4j", 0.5, 0, 0.3277], ["Si", "2b", 0, 0.5, 0.5]], "relaxed_in": "r²SCAN", "starting_structure": "a calculated one from the Alexandria database"}, "ground_state": {"method": "r²SCAN", "program": "our DFT code", "energy_above_hull_meV_per_atom": 67, "magnetic_order": "none"}, "notes_on_the_results": {"notes": ["Within 1.5 eV of the Fermi level the density of states, per eV and atom and averaged over about 0.1 eV, is highest (0.33) at the upper end of that range. Within 1.5 eV of the Fermi level it is lowest (0.21) at +0.45 eV."]}, "run_times": {"this_property": ["Our DFT code, r²SCAN single point with density of states (11 atoms, 9×9×9 k-mesh, 16×16×16 k-mesh for the density of states): 76 s on 16 vCPUs (Intel Xeon)."]}}